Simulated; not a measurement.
{"formula": "LaNiBC", "space_group": "P4/nmm", "property": "Bader charges", "method": {"name": "r²SCAN, with Bader's analysis of the density", "program": "our DFT code", "known_error": "In our tests on over 100 crystals, our DFT code's and VASP's mean charges of an element differed by 0.01 e in the median, and by about 0.3 e at most, in perchlorates, where our DFT code's match a calculation with all the electrons."}, "notes": ["A Bader charge is not an oxidation state: in a salt it's usually smaller, and in an alloy it also counts how the atoms share the space.", "Our own script averages the atoms' charges, and gives any maximum of the density on a bond between two like atoms of a non-metal or metalloid to those atoms.", "Electrons between the atoms, as in an electride, count as an atom's unless the density has a maximum there."], "structure": {"origin_choice": 2, "cell": {"a": 3.812, "c": 7.638}, "sites": [["La", "2c", 0.25, 0.25, 0.3212], ["Ni", "2a", 0.75, 0.25, 0], ["B", "2c", 0.25, 0.25, 0.8682], ["C", "2c", 0.25, 0.25, 0.6738]], "relaxed_in": "r²SCAN", "starting_structure": "a calculated one from the Alexandria database"}, "values": {"mean_charges_e": {"La": 1.71, "Ni": -0.09, "B": 0.49, "C": -2.11}, "mean_basin_volumes_Å3": {"La": 19.3, "Ni": 12.5, "B": 7.0, "C": 16.8}}, "ground_state": {"method": "r²SCAN", "program": "our DFT code", "energy_above_hull_meV_per_atom": 61, "magnetic_order": "none"}, "run_times": {"this_property": ["Our DFT code, r²SCAN single point with Bader charges (8 atoms, 810 k-points): 22 s on 4 vCPUs (AMD EPYC)."]}}